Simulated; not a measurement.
{"formula": "Er3BeCrS7", "space_group": "P6_3", "property": "piezoelectric response", "method": {"name": "r²SCAN, from the Berry phases and stresses of strained cells, the Born charges and the vibrations at Γ, at 0 K, with those charges from Berry phases, and with the electronic permittivity in PBEsol+U (U = 2.8 eV on Cr), in its magnetic order", "program": "our DFT code", "known_error": "In our tests of r²SCAN on three crystals like wurtzite, d₃₃ was 2 to 20% from the measured one, and a soft crystal's coefficients, or those whose electrons' and atoms' parts largely cancel, can be much further off; none of those tests used our PAW files with 4f in the core or was on a magnet."}, "notes": ["The coefficients are the independent ones of one domain, in Voigt's notation, with x along a and y in the plane of a and b. e is for a held strain, and d for a free crystal. Both change sign in the inverted crystal.", "The remaining notes are on the crystal's structure and ground state.", "Er is calculated as trivalent, with its 4f electrons held in the core, so their moment and levels are left out. Its PAW file is pslibrary's, regenerated with an added f projector that was set by agreement with VASP.", "r²SCAN can choose the wrong magnetic order, or give one to a crystal that really has none."], "caution": "Some of these results are doubtful; see the notes after them.", "structure": {"cell": {"a": 9.484, "c": 5.999}, "sites": [["Er", "6c", 0.1549, 0.3958, 0], ["Be", "2b", "1/3", "2/3", 0.4129], ["Cr", "2a", 0, 0, 0.3344], ["S", "2b", "1/3", "2/3", 0.764], ["S", "6c", 0.099, 0.2291, 0.5907], ["S", "6c", 0.0999, 0.5791, 0.2767]], "relaxed_in": "r²SCAN", "starting_structure": "a calculated one from the Materials Project"}, "values": {"largest_longitudinal_e_C_per_m2": 0.71, "largest_longitudinal_d_pC_per_N": 5.5, "largest_shear_d_pC_per_N": 5.8, "size_of_hydrostatic_d_pC_per_N": 4.8, "largest_longitudinal_g_mV_m_per_N": 37.3, "largest_thickness_coupling_k2_percent": 2.6, "largest_shear_thickness_coupling_k2_percent": 1.1, "largest_clamped_film_e31f_C_per_m2": 0.51, "largest_harvesting_figure_GPa": 1.8, "e_C_per_m2": {"e14": 0.0, "e15": 0.27, "e31": -0.16, "e33": -0.71}, "d_pC_per_N": {"d14": 0.0, "d15": 5.7, "d31": 0.4, "d33": -5.5}, "elastic_constants_GPa": {"C11": 106, "C12": 22.7, "C13": 37.0, "C33": 133, "C44": 47.8}}, "ground_state": {"method": "r²SCAN", "program": "our DFT code", "energy_above_hull_meV_per_atom": 55, "magnetic_order_without_4f_moments": "antiferromagnetic"}, "notes_on_the_results": {"notes": ["Perturbation theory here doesn't take r²SCAN with spin, so the electronic permittivity, on which k² and g rest in part, is PBEsol+U's. HSE06 gave no electronic permittivity. The response to a field didn't converge with the k-points of our usual mesh, and no finer one was run. So PBEsol stood in for HSE06, with a U of 2.8 eV on Cr. In our tests PBEsol+U's value was 8 to 34% above HSE06's in seven magnets, and 81% in one with a narrow gap, so it doesn't compare well with another crystal's in HSE06.", "The longitudinal e is largest in size along c, at −0.71 C/m². Of that, −0.12 comes from the electrons with the atoms held, and −0.59 from the atoms' shifts, to which the vibration at 92 cm⁻¹ (52% S, 28% Cr and 20% Er, by kinetic energy) gives −0.48.", "A plate's most nearly longitudinal thickness vibration has a coupling k² of up to 2.6%, with the plate's normal along c. Along it, the static permittivity with the cell held is 16.4, and the stiffness against stretching is 133 GPa. A shear thickness vibration's k² is up to 1.1%, with the normal along any direction 31° from c. Its motion is along (x, y, z) = (0.88, 0.00, −0.47) if the normal lies between x and z, with an e of 0.26 C/m² in size and a stiffness at zero field of 42.6 GPa. The static permittivity along that normal is 16.5.", "In a film that its substrate holds in the plane, the transverse coefficient e₃₁,f, which is the charge on its faces for a stretch in the plane, is up to 0.51 C/m² in size, with the film's normal along any direction 56° from c. With that normal, e₃₁,f is −0.51 C/m² for a stretch along (x, y, z) = (−0.56, 0.00, 0.83) if the normal lies between x and z, against −0.09 for one across that. Of the −0.51, −0.11 comes from the electrons with the atoms held, and −0.40 from the atoms' shifts. The harvesting figure e₃₁,f²/ε is up to 1.8 GPa, with the normal along any direction 56° from c, where the film's relative permittivity is 16.7.", "In size, the largest longitudinal d is 5.5 pC/N, along c. The largest voltage coefficient g of a plate with electrodes on its faces, which is d over the free crystal's permittivity, both along its normal, is 37.3 mV m/N, along c. The largest shear coefficient of any cut is 5.8 pC/N in size, with the field along any direction 30° from c, and the shear in a plane that contains the field. The hydrostatic coefficient, which is the polarisation that an equal pressure on all sides gives, is 4.8 pC/N in size. For a field along the polar axis, in whichever sense gives the larger result, the least of the three principal strain coefficients is −0.4 pC/N. That is no further from zero than its error of 0.8 pC/N, so its sign isn't settled.", "For comparison, the crystal was relaxed again and calculated wholly in PBEsol, with a U of 2.8 eV on Cr. Its volume there is 4.2% smaller. Its gap on the k-mesh is then 1.01 eV. That gives a largest longitudinal e of 0.63 C/m² and d of 6.9 pC/N. That relaxation, and any run in PBEsol with phonons or Berry phases, count in this record's times, but not in its values.", "The remaining notes are on the crystal's structure and ground state.", "Without a U, the gap in r²SCAN of a compound with moments on an open d shell can be several times too narrow."]}, "run_times": {"this_property": ["Our DFT code, r²SCAN finite-difference Γ-point phonons with their ground state (24 atoms, 96 k-points, spin-polarised): 49 min on 16 vCPUs (Intel Xeon).", "Our DFT code, r²SCAN single point with Berry-phase polarisation, 30 runs (24 atoms, spin-polarised): from 29 s to 2.3 min (both of those: 112 k-points) on 16 vCPUs, summing to 34 min.", "Our DFT code, HSE06 single point (24 atoms, 36 k-points, spin-polarised): 10 min on 16 vCPUs (AMD EPYC).", "Our DFT code, HSE06 DFPT permittivity and Born charges with their ground state (24 atoms, 36 k-points, spin-polarised): 8.3 h on 32 vCPUs (Intel Xeon).", "Our DFT code, PBEsol+U single point (24 atoms, 36 k-points, spin-polarised): 67 s on 4 vCPUs (AMD EPYC).", "Our DFT code, PBEsol+U single point, 2 runs (24 atoms, 112 k-points, spin-polarised): 30 to 45 s each on 16 vCPUs.", "Our DFT code, PBEsol+U single point with band energies, 6 runs (24 atoms, 112 k-points, spin-polarised): from 30 s (bands at 9 k-points) to 1.8 min (bands at 59 k-points) on 16 vCPUs, summing to 5.7 min.", "Our DFT code, PBEsol+U DFPT permittivity and Born charges with their ground state (24 atoms, 96 k-points, 288-point k-mesh for the field's response in a reduced basis, spin-polarised): 21 min on 32 vCPUs (Intel Xeon).", "Our DFT code, PBEsol+U relaxation (24 atoms, 36 k-points, spin-polarised, 8 steps): 2.1 min on 16 vCPUs (AMD EPYC).", "Our DFT code, PBEsol+U DFPT Γ-point phonons, permittivity and Born charges with their ground state (24 atoms, 96 k-points, spin-polarised): 89 min on 16 vCPUs (AMD EPYC).", "Our DFT code, PBEsol+U single point with Berry-phase polarisation, 5 runs (24 atoms, 200 k-points, spin-polarised): 4.2 to 10 min each on 16 vCPUs, summing to 28 min.", "Together these used 335 vCPU-hours."]}}